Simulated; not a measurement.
{"title": "Selective deposition: a molecule's loss from a full layer of HCOOH [formic acid] on bare Ru(0001), by H₂ [hydrogen]", "notation": "A star marks what is bound to the surface. Where an atom or a bond is called the face's, it may be the layer's.", "scope": "Only a few sorts of loss were searched, and “the by-product” is whatever leaves the layer. The co-reactant has to react within the layer. Any that splits elsewhere on the metal and diffuses in is left out. No other isomer of what leaves was searched.", "series": [{"series": "Selective deposition: a molecule's loss from a layer of HCOOH [formic acid] on each surface, by H₂ [hydrogen]", "what_changes": "the surface"}, {"series": "Selective deposition: a molecule's loss from a layer of each inhibitor on bare Ru(0001), by H₂ [hydrogen]", "what_changes": "the inhibitor"}, {"series": "Selective deposition: a molecule's loss from a layer of HCOOH [formic acid] on bare Ru(0001), by each co-reactant", "what_changes": "the co-reactant"}], "method": {"slab": "The slab was cut from the bulk crystal, with 4 atomic layers. The lowest 2 are held at the bulk's places. Its pattern was then repeated in a wider cell. It carries a layer of CHO₂ from HCOOH, held by O–Ru bonds (HCOOH → CHO₂* + ½ H₂), with 12 in the cell, or 7.6 per nm². Learned potentials proposed that packing, and it's full by our own criterion. For each sort of loss up to three molecules were tried, from the half that the potential finds better held (or the nearest pairs, for a disulfide), and the easiest is given. A weaker one may go sooner, and the last ones later. For this record DFT relaxed all but the 50 held atoms of the slab's 148 (Ru₁₀₀C₁₂H₁₂O₂₄), in a periodic cell of 13.49 by 13.49 Å at 120° (1.57 nm²) that is 25 Å high.", "dft": "Plane-wave PAW DFT, with a cutoff of 540 eV (around which the plane waves fade out), a 2×2 mesh of k-points shifted from Γ by 0.5 and 0.5 of a step, Gaussian smearing of 0.2 eV and a dipole correction. Each gas is one molecule in a box, at the same cutoff. Structures were converged on r²SCAN+rVV10's own forces, to 0.03 eV/Å unless a doubt says otherwise, by our optimiser, in which a learned potential only chooses the next point. Each energy is then a single point with a search for lower electronic states, magnetic ones included. The values in optB88-vdW, rev-vdW-DF2 and RPBE are such single points on r²SCAN+rVV10's structures, and not those methods' own minima or saddles. RPBE has no dispersion term, so can put a state that dispersion binds, as it does a large adsorbed molecule, far too high.", "search_for_poses": "The bound state is the lowest unreacted one that the searches for reactions met, so only places near the reacting sites were tried.", "search_for_reactions": "The sorts of reaction were chosen by rule, from the molecule's groups and the face's sites. Each was searched with the potential PET-MAD (PET-MAD-S 1.6, learned from r²SCAN without spin), with D3(BJ) added, from many docked starts at a few sites of each kind, by climbing from half-made bonds and by driving them. DFT followed the likeliest paths of the likeliest sorts, going by their tops and by how firmly their products are held. A product is its own path's, and a lower one may lie at another site. A saddle has a negative curvature in DFT, and was followed down on both sides. No barrier was searched for between the gas, the bound state and a path's own start. A lower path, or another reaction altogether, may exist.", "warnings": "The optimiser's points go through the program's interface for dynamics, which can warn of a trajectory's energy whenever the search jumps to an unrelated structure. A real change of electronic state at a given structure shows against its single point, and is then listed as a doubt.", "states": "All of these are r²SCAN+rVV10's, unless a key names another method. An atom's number is its place in the cell, and a bonded neighbour is any atom within about 1.3 times the sum of the covalent radii, which at a saddle can be a mere contact. Energies count from the surface before the step, with any arriving gas far away. An imaginary wavenumber is from DFT's curvature along a direction that the optimiser's model gave, so its size is a lower limit. Where a molecule has no bound empty level, its LUMO is a state of its box. A d band's centre is taken from 10 eV below the Fermi level to 5 eV above. The dipole is the whole cell's, and is positive where its positive end is on top. Lists of vibrations hold the other atoms still, and so can give a smaller imaginary one. Positions are those of the molecule and the atoms that hold it, with the vacuum along +z."}, "known_errors": ["This method's transition states missed our check against measurements: r²SCAN+rVV10 put 18 of 19, mostly of small molecules on silicon and metals, lower against the gas than experiments do, and was off by 0.38 eV on average (76% of their mean size, or 3.7 decades in a rate at 250 °C), and rev-vdW-DF2 by 0.30 eV (59%). A second check judged r²SCAN+rVV10's mean errors by pass marks that we fixed beforehand. Its measurements are mostly of small molecules, and its desorptions mostly of weakly bound ones, near 200 K. The 55 free-energy barriers to desorption from metals were 22% off, mostly too high, which passes, but is no better than guessing one value for all (rev-vdW-DF2 was 30% off, mostly too low, and misses). Without Au and Ag r²SCAN+rVV10's error is 32%, which would miss. The 31 on bare oxides and graphite were 18% off, which passes (rev-vdW-DF2 was 29% off, and misses). The 20 prefactors of desorption were 1.5 decades off, mostly too high, which only just passes, but is no better than guessing one value for all. The 16 free-energy barriers to a first reaction on metals were 26% off, mostly too low, which misses (rev-vdW-DF2 was 26% off, mostly too low, and misses). The 14 free-energy barriers to a layer's decomposition on metals were 51% off, mostly too high, which misses, and is no better than guessing one value for all (rev-vdW-DF2 was 50% off, and misses). The worst was four times too high, in a perfect layer that left its fragments no free site, and 3 more layers gave no value. The 10 chances that a precursor reacts at a collision were 4.2 decades off, too high in 8, which misses, and is no better than guessing one value for all (rev-vdW-DF2 was 4.0 decades off, too high in 8, and misses). About half of those references are our estimates from the dose that saturates a face, whereas the calculation is for its best site. The 12 chances that H₂ or CH₄ reacts at a collision with a metal were 1.6 decades off, too high in 12, which passes (rev-vdW-DF2 was 1.0 decades off, too high in 10, and passes). The 43 full layers' densities were 27% off, which misses. On metals the outcome was right for 42 of 43 molecules that react on heating, and 18 of 27 that leave whole, which misses. Another 5 of its slowest cases hadn't ended. No rate was checked for a precursor of Mo, Ru or Hf, on a native oxide, or for any precursor on a layer.", "Outside the rates, energies are electronic ones, extrapolated to no smearing, with no zero-point, thermal or entropy terms and no spin–orbit coupling. They hold for this slab and coverage, and the slab's size wasn't varied for this case.", "The layer is one small, perfect patch, and its neighbours' rearranging adds noise to every energy. A molecule beside a gap, a step or an earlier loss may go much sooner. One that has made further bonds to the face or to its neighbours, which this layer leaves out, may go much later.", "These are calculated steps on ideal slabs, and no forecast of whether or where a film grows, even where the methods agree. A rule that we built on such steps called 22 of 50 published cases of selective deposition rightly (44%), where always saying “no selectivity” gets 25."], "binding": {"value": {"quantity": "adsorption energy, which is negative where it binds. With its sign turned it's the barrier to desorption, if none lies in the way of adsorption", "eV": {"r²SCAN+rVV10": -0.4, "optB88-vdW": -0.18, "rev-vdW-DF2": -0.26, "RPBE": 0.21}, "agreement": "The slab's 3 methods with dispersion agree on the sign, and span 0.22 eV, or 55% of r²SCAN+rVV10's value. RPBE, without dispersion, has the opposite sign to r²SCAN+rVV10."}, "held_by": "2 bonds between its H and the face's Ru", "shortest_distances_Å": {"its H to the face's Ru": 1.79}, "its_most_stretched_bond": "H–H, by 11%", "states": {"the surface alone": {"bonded_neighbours_Å": {"Ru93": "9 Ru at 2.53 to 2.72"}, "bader_charges_e": {"Ru93": 0.07}, "work_function_eV": 3.6, "d_band_centres_from_the_fermi_level_eV": {"Ru93": -1.81}, "dipole_e_Å": 1.29}, "the free molecule": {"bonded_neighbours_Å": {"H149": "H150 0.74", "H150": "H149 0.74"}, "bader_charges_e": {"H149": 0.0, "H150": 0.0}, "homo_lumo_gap_eV": {"r²SCAN+rVV10": 10.91}}, "the bound molecule": {"bonded_neighbours_Å": {"Ru93": "H150 1.79, H149 1.80, 9 Ru at 2.55 to 2.71", "H149": "H150 0.82, Ru93 1.80", "H150": "H149 0.82, Ru93 1.79"}, "bader_charges_e": {"Ru93": 0.08, "H149": 0.07, "H150": -0.03, "sum over the atoms from the gas": 0.04}, "work_function_eV": 3.58, "dipole_e_Å": 1.3}}, "vibrations": {"method": "r²SCAN+rVV10, harmonic, with imaginary wavenumbers written as negative", "moving_atoms": "H2", "zero_point_energy_less_the_reactants_eV": 0.16, "wavenumbers_per_cm": [3224, 1546, 876, 598, 423, 310]}, "positions_Å": "Ru93 2.69 7.79 12.25; H149 2.11 8.12 13.92; H150 2.84 7.77 14.03"}, "reactions": [{"sort": "the group's replacement by the co-reactant", "equation": "CHO₂* + H₂ → HCOOH + H*", "reacting_bonds": {"where_the_path's_search_began": "at a Ru atom bonded to nine Ru, for the first molecule that was tried", "bonds_to_form": ["H150–O105"], "bonds_to_break": ["H149–H150"], "pairs_that_the_search_drew_together": ["H149–Ru93"], "bonds_free_to_break_or_stay": ["O105–Ru97", "O107–Ru92"]}, "outcome": "One saddle was found on the path.", "values": [{"quantity": "barrier, from the bound molecule to the highest saddle", "eV": {"optB88-vdW": 0.9, "rev-vdW-DF2": 0.88, "RPBE": 0.76}}, {"quantity": "energy of the highest saddle, from the reactants apart", "eV": {"optB88-vdW": 0.72, "rev-vdW-DF2": 0.62, "RPBE": 0.97}}, {"quantity": "reaction energy with all the products on the surface, from the reactants apart", "eV": {"optB88-vdW": 0.6, "rev-vdW-DF2": 0.55, "RPBE": 0.71}}, {"quantity": "reaction energy with the by-product in the gas, from the reactants apart", "eV": {"optB88-vdW": 1.02, "rev-vdW-DF2": 0.87, "RPBE": -0.23}}, {"quantity": "desorption energy of the by-product, which includes the surface's relaxation afterwards, with no barrier searched for", "eV": {"r²SCAN+rVV10": 0.57, "optB88-vdW": 0.43, "rev-vdW-DF2": 0.33, "RPBE": -0.94}, "agreement": "The slab's 3 methods with dispersion agree on the sign, and span 0.24 eV, or 42% of r²SCAN+rVV10's value. RPBE, without dispersion, has the opposite sign to r²SCAN+rVV10."}], "states": [{"state": "the path's start", "is": "a minimum", "energy_eV": -0.36, "lengths_Å": {"H150–O105": 2.23, "H149–H150": 0.82, "H149–Ru93": 1.81, "O105–Ru97": 2.11, "O107–Ru92": 2.1}, "other_bonds_since_the_reactants": "Ru93–H150 formed"}, {"state": "the saddle", "is": "a saddle", "lengths_Å": {"H150–O105": 1.11, "H149–H150": 1.23, "H149–Ru93": 1.66, "O105–Ru97": 2.47, "O107–Ru92": 2.14}, "angles_deg": {"H149–H150–O105": 160, "Ru97–O105–H150": 70}, "imaginary_wavenumber_per_cm": 204, "bonded_neighbours_Å": {"Ru92": "O107 2.14, 9 Ru at 2.56 to 2.72", "Ru93": "H149 1.66, 9 Ru at 2.53 to 2.73", "Ru97": "9 Ru at 2.55 to 2.71", "O105": "H150 1.11, C106 1.31", "O107": "C106 1.22, Ru92 2.14", "H149": "Ru93 1.66", "H150": "O105 1.11"}, "bader_charges_e": {"Ru92": 0.21, "Ru93": 0.1, "Ru97": 0.11, "O105": -1.19, "O107": -1.19, "H149": -0.26, "H150": 0.52}, "work_function_eV": 3.51, "dipole_e_Å": 1.37}, {"state": "the path's end", "is": "a minimum", "lengths_Å": {"H150–O105": 1.01, "H149–H150": 1.49, "H149–Ru93": 1.63, "O105–Ru97": 3.15, "O107–Ru92": 2.14}, "bonded_neighbours_Å": {"Ru92": "O107 2.14, 9 Ru at 2.56 to 2.74", "Ru93": "H149 1.63, 9 Ru at 2.52 to 2.74", "Ru97": "9 Ru at 2.53 to 2.70", "O105": "H150 1.01, C106 1.31", "O107": "C106 1.22, Ru92 2.14", "H149": "Ru93 1.63", "H150": "O105 1.01"}, "bader_charges_e": {"Ru92": 0.21, "Ru93": 0.1, "Ru97": 0.04, "O105": -1.2, "O107": -1.21, "H149": -0.24, "H150": 0.6}, "work_function_eV": 3.54, "dipole_e_Å": 1.34}, {"state": "the surface after the step", "is": "a minimum", "lengths_Å": {"H149–Ru93": 1.91}, "bonded_neighbours_Å": {"Ru92": "H149 1.92, 9 Ru at 2.53 to 2.72", "Ru93": "H149 1.91, 9 Ru at 2.54 to 2.71", "Ru97": "H149 1.89, 9 Ru at 2.54 to 2.72", "H149": "Ru97 1.89, Ru93 1.91, Ru92 1.92"}, "bader_charges_e": {"Ru92": 0.11, "Ru93": 0.1, "Ru97": 0.1, "H149": -0.28}, "work_function_eV": 3.68, "dipole_e_Å": 1.22, "other_bonds_since_the_reactants": "Ru92–H149 and Ru97–H149 formed"}, {"state": "the leaving gas", "is": "a molecule of CH₂O₂", "lengths_Å": {"H150–O105": 0.97}, "bonded_neighbours_Å": {"O105": "H150 0.97, C106 1.34", "O107": "C106 1.20", "H150": "O105 0.97"}, "bader_charges_e": {"O105": -1.15, "O107": -1.21, "H150": 0.59}, "homo_lumo_gap_eV": {"r²SCAN+rVV10": 6.06}}], "vibrations_at_its_top": {"method": "r²SCAN+rVV10, harmonic, with imaginary wavenumbers written as negative", "moving_atoms": "CH3O2", "zero_point_energy_less_the_reactants_eV": 0.11, "wavenumbers_per_cm": [3071, 1918, 1687, 1486, 1382, 1221, 1147, 981, 826, 761, 578, 576, 353, 291, 233, 187, 145, -192]}, "positions_Å": {"the saddle": "Ru92 5.35 7.79 12.29; Ru93 2.68 7.82 12.24; Ru97 4.05 10.11 12.27; O105 3.91 9.65 14.69; C106 4.87 8.85 15.09; O107 5.31 7.92 14.43; H108 5.23 9.03 16.11; H149 2.50 8.01 13.88; H150 3.21 8.98 14.14", "the surface after the step": "Ru92 5.35 7.81 12.27; Ru93 2.72 7.81 12.27; Ru97 4.04 10.10 12.27; H149 4.03 8.59 13.42"}}], "rates": {"about": "Rates are by transition-state theory, from each named method's energies on r²SCAN+rVV10's structures, with a value for each temperature. The spread is the range of the methods' logarithms. rev-vdW-DF2 and optB88-vdW are close kin, so their agreement shows little. Gases are ideal, with their translation, rigid rotation, symmetry number and spin. Calculated vibrations are r²SCAN+rVV10's harmonic ones, of the whole molecule and of the surface's light atoms that it engages. A small imaginary one counts as real, and any under 50 cm⁻¹ is raised to that. Every site is taken to cover 0.2 nm², to match the calculated one, to ignore its neighbours and to trap each molecule that strikes it while it's empty. Desorption follows from that by detailed balance. “At once” marks a constant over kT/h, about 10¹³ s⁻¹, where this theory fails and no spread is given. A reaction's rate is how fast an unreacted site is converted for good, if that were its only reaction. A layer's group that leaves as a molecule counts as lost only once it's in the gas. The rate includes the wait for a molecule, so it can't exceed the collisions, and methods that all reach that limit may still differ on the barrier. Tunnelling, other conformers and a weakly bound molecule's free gliding are left out, so the spread isn't the whole error. These are single steps on an ideal face, and not rates of growth.", "celsius": [150, 250, 350, 450], "gas_pressure_Pa": 10, "log10_collisions_with_a_site_per_second": [5.3, 5.2, 5.2, 5.1], "the_whole_molecule": {"vibrations": "calculated", "entropy_of_adsorption_J_per_mol_K_at_250_C_and_1_bar": -121, "desorption": {"log10_prefactor_per_second_at_250_C": 15.3, "arrhenius_activation_energy_eV_at_250_C": {"r²SCAN+rVV10": 0.29}, "log10_rate_constant_per_second": {"r²SCAN+rVV10": [11.8, 12.5, 12.9, "at once"], "rev-vdW-DF2": ["at once", "at once", "at once", "at once"], "optB88-vdW": ["at once", "at once", "at once", "at once"]}}, "log10_share_of_sites_taken_if_it_did_not_react": {"r²SCAN+rVV10": [-6.5, -7.3, -7.8, -8.1], "rev-vdW-DF2": [-8.2, -8.6, -8.9, -9.1], "optB88-vdW": [-9.1, -9.4, -9.5, -9.6], "spread": [2.6, 2.1, 1.7, 1.5]}}, "reactions": [{"equation": "CHO₂* + H₂ → HCOOH + H*", "vibrations": "calculated", "over_its_transition_state_from_the_bound_molecule": {"arrhenius_activation_energy_eV_at_250_C": {"r²SCAN+rVV10": 0.87, "rev-vdW-DF2": 0.83, "optB88-vdW": 0.84}, "log10_rate_constant_per_second": {"rev-vdW-DF2": [2.7, 4.6, 5.9], "optB88-vdW": [2.5, 4.4, 5.7, 6.7]}}, "log10_reverse_rate_constant_per_second": {"rev-vdW-DF2": [12.1, 12.1, 12.1, 12.1], "optB88-vdW": [11.7, 11.7, 11.8, 11.8]}, "desorption_of_its_by_product": {"log10_prefactor_per_second_at_250_C": 17.4, "arrhenius_activation_energy_eV_at_250_C": {"r²SCAN+rVV10": 0.46}, "log10_rate_constant_per_second": {"r²SCAN+rVV10": [11.8, 12.9, "at once", "at once"], "rev-vdW-DF2": ["at once", "at once", "at once", "at once"], "optB88-vdW": ["at once", "at once", "at once", "at once"]}}, "log10_chance_that_a_colliding_molecule_reacts_before_it_leaves": {"rev-vdW-DF2": [-10.8, -9.3, -8.2, -7.4], "optB88-vdW": [-11.9, -10.1, -8.9, -8.1]}, "log10_rate_per_site_per_second": {"rev-vdW-DF2": [-5.6, -3.0], "optB88-vdW": [-6.6, -4.9, -3.8, -2.9]}}]}, "run_times": ["r²SCAN+rVV10 relaxation, with the learned potential PET-MAD choosing the steps, 5 runs (145 to 150 atoms): 177 to 615 s each on 16 vCPUs (AMD EPYC).", "r²SCAN+rVV10 single point, with a search for lower electronic states, 8 runs (145 to 150 atoms): 1,608 to 7,194 s each on 16 vCPUs (AMD EPYC, Intel Xeon).", "r²SCAN+rVV10 relaxation of a molecule in the DFT code, with the learned potential PET-MAD choosing the steps, 2 runs (2 to 5 atoms): 13 to 53 s each on 8 vCPUs (AMD EPYC, Intel Xeon).", "r²SCAN+rVV10 single point of a molecule in the DFT code, with a search for lower electronic states, 2 runs (2 to 5 atoms): 18 to 36 s each on 8 vCPUs (AMD EPYC, Intel Xeon).", "search for the step's paths with the learned potential PET-MAD and D3(BJ) (150 atoms): 3,596 s on 32 vCPUs (AMD EPYC).", "r²SCAN+rVV10 search for saddles and their ends in the DFT code, with the learned potential PET-MAD choosing the steps (150 atoms): 8,586 s on 16 vCPUs (Intel Xeon).", "anneals by molecular dynamics, and relaxations with a learned potential, and not DFT (145 atoms): 49 s on one shared H100.", "rev-vdW-DF2 single point of a molecule in the DFT code, with a search for lower electronic states, 2 runs (2 to 5 atoms): 10 to 104 s each on 8 vCPUs (AMD EPYC, Intel Xeon).", "optB88-vdW single point of a molecule in the DFT code, with a search for lower electronic states, 2 runs (2 to 5 atoms): 10 to 21 s each on 8 vCPUs (AMD EPYC, Intel Xeon).", "RPBE single point of a molecule in the DFT code, with a search for lower electronic states, 2 runs (2 to 5 atoms): 6 to 62 s each on 8 vCPUs (AMD EPYC, Intel Xeon).", "rev-vdW-DF2 single point, with a search for lower electronic states (148 atoms): 1,098 s on 16 vCPUs (AMD EPYC).", "optB88-vdW single point, with a search for lower electronic states (148 atoms): 995 s on 16 vCPUs (AMD EPYC).", "RPBE single point, with a search for lower electronic states (148 atoms): 1,013 s on 16 vCPUs (AMD EPYC).", "rev-vdW-DF2 single points on 4 structures in the DFT code, with a search for lower electronic states (150 atoms): 12,795 s on 16 vCPUs (Intel Xeon).", "optB88-vdW single points on 4 structures in the DFT code, with a search for lower electronic states (150 atoms): 2,644 s on 16 vCPUs (AMD EPYC).", "RPBE single points on 4 structures in the DFT code, with a search for lower electronic states (150 atoms): 8,364 s on 16 vCPUs (Intel Xeon).", "r²SCAN+rVV10 force constants by finite differences in the DFT code, 5 runs (145 to 150 atoms): 447 to 4,414 s each on 16 vCPUs (AMD EPYC, Intel Xeon).", "r²SCAN+rVV10 force constants by finite differences in the DFT code, 2 runs (2 to 5 atoms): 25 to 323 s each on 8 vCPUs (AMD EPYC, Intel Xeon)."]}